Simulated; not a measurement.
{"formula": "PbGa2Se2S2", "space_group": "Cccm", "property": "electric field gradients and quadrupole couplings", "method": {"name": "r²SCAN+rVV10", "program": "dft", "known_error": "In our tests on 74 crystals, 83 quadrupole couplings of various elements lay typically 10% from the measured ones, and within 25% four times in five, though small ones can be far off."}, "notes": ["The gradients are for atoms at rest. Vzz is the tensor's principal value of largest size. A coupling is the size of eQVzz/h, for the isotope's tabulated quadrupole moment Q (Stone, IAEA, INDC(NDS)-0833, 2021).", "Spin–orbit coupling is left out, which can move the gradients at and beside Pb. In our tests it moved some heavy elements' by next to nothing, and Bi's in Bi₂Se₃ by over half.", "We haven't compared a gradient at Pb with measurement, so the known error doesn't cover it.", "The remaining notes are on the crystal's structure and ground state.", "The gap in r²SCAN+rVV10 is typically 20 to 30% too narrow, by our tests.", "With spin–orbit coupling a gap in r²SCAN+rVV10 is usually too narrow, so it needn't be nearer the real one than the gap without."], "caution": "Some of these results are doubtful; see the notes after them.", "structure": {"cell": {"a": 6.144, "b": 10.493, "c": 10.685}, "sites": [["Pb", "4a", 0, 0, 0.25], ["Ga", "8l", 0.0061, 0.2644, 0], ["Se", "8k", 0.25, 0.25, 0.3287], ["S", "8l", 0.2286, 0.0853, 0]], "relaxed_in": "r²SCAN+rVV10", "starting_structure": "a calculated one, made by putting other elements into a structure from the Materials Project or the Crystallography Open Database and relaxing it with the learned potential PET-OMat"}, "values": {"sites": {"Pb": {"Vzz_1e21_V_per_m2": -9.37, "asymmetry": 0.52}, "Ga": {"Vzz_1e21_V_per_m2": -3.08, "asymmetry": 0.06, "Vzz_axis": "at 19° to its shortest bond (to S)", "isotope": "69Ga", "quadrupole_coupling_size_MHz": 12.7, "highest_NQR_line_MHz": 6.37}, "Se": {"Vzz_1e21_V_per_m2": -13.7, "asymmetry": 0.75}, "S": {"Vzz_1e21_V_per_m2": -6.81, "asymmetry": 0.84, "isotope": "33S", "quadrupole_coupling_size_MHz": 11.4, "highest_NQR_line_MHz": 6.35}}}, "ground_state": {"method": "r²SCAN+rVV10", "program": "dft", "energy_above_hull_meV_per_atom": 16, "magnetic_order": "none"}, "notes_on_the_results": {"notes": ["Among the atoms of Ga, Vzz lies along 2 different directions.", "By Löwdin's projections, Ga's p orbital along the axis of Vzz holds 0.57 electrons, and the two across it 0.56 each on average. These counts move charge from anions to cations, so they compare only between sites with like neighbours, and to about 0.03 electron. In our tests an imbalance of under 0.2 electron followed the gradient poorly.", "Where the asymmetry is near 1, Vzz's sign and axis say little."]}, "run_times": {"this_property": ["r²SCAN+rVV10 single point with electric field gradients (14 atoms, 108 k-points): 40 s on 4 vCPUs (Intel Xeon).", "r²SCAN+rVV10 single point (14 atoms, 108 k-points): 46 s on 4 vCPUs (Intel Xeon).", "Together these used 5.7 vCPU-minutes."]}}